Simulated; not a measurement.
{"material": "Pm-3m NbIr₃(100) on Pnma SrNbO₃(010)", "family": "joints between two conductors", "design": {"substrate": "SrNbO3", "film": "NbIr3", "fit": 1}, "method": "One abrupt interface between two stoichiometric slabs in vacuum, at 0 K, with the film strained to the substrate. Indices are on the axes of each space group's standard setting. Each crystal was relaxed beforehand in r²SCAN+rVV10 in VASP. The learned potential PET-MAD ranked its faces and endings, and with D3 chose the arrangement, and but for magnetic metals and some other magnets set the film's thinning and inner displacements and each slab's far face, which DFT holds as they are. r²SCAN+rVV10 in our DFT code (PAW, 480 eV, dipole correction) relaxed up to 6 Å on each side of the interface, and the same atoms of each slab alone, for up to three pairs of endings. The values are those of the pair with the highest work of separation less the cost of its two cuts, which is the potential's less what the bare slabs gain in DFT.", "check_against_measurements": {"summary": "The works were compared with published values for 30 pairs. The 6 pairs of solid elements, whose values rest on estimated surface energies, were 0.27 J/m² off (root mean square), but the 24 of a metal on a carbide, nitride or boride, mostly measured as liquid drops and then raised by 28% (the median by which the solid metals' calculated surface energies exceed their liquids' measured surface tensions), were 1.3 J/m² too high on average, and their differences hardly beat predicting none (1.15 against 1.26 J/m²). The work functions of 41 faces, nearly all of elements, were 0.31 eV off, and 0.11 eV too low on average. Works between other compounds, and the distance, are unchecked. About a fifth of the library was added after this comparison: most of its magnets, ordered alloys and semimetals, every crystal of over 24 atoms, and those with Pr, Nd or a noble gas.", "properties": {"work of separation": {"bar": "missed, with an error in a change of 1.18 J/m², against a bar of 0.45 and 1.44 for predicting no change", "least_change_taken_as_resolved": "1.45 J/m²"}, "contact potential": {"bar": "missed, with an error in a change of 0.41 eV, against a bar of 0.30 and 0.82 for predicting no change", "least_change_taken_as_resolved": "0.45 eV"}}}, "warnings": ["SrNbO₃ is taken to have no magnetic order, and so has no spin here, whether or not r²SCAN would give it a moment.", "Nothing tests how far the two crystals would react in time, or whether this interface could be grown. Other faces, endings or oxygen contents can give very different values."], "substrate": {"formula": "SrNbO3", "space_group": "Pnma", "lattice_lengths_A": [5.676, 8.051, 5.684], "face": "(010)", "cells_in_the_ending": 1, "outer_planes_before_relaxing": "Nb₂O₄, Sr₂O₂ at 2.1 Å", "on_the_relaxed_bare_face": "each element's outermost atom lies at a depth of 0.0 Å for O, 0.1 Å for Nb and 1.9 Å for Sr", "bare_work_function_eV": 1.95}, "film": {"formula": "NbIr3", "space_group": "Pm-3m", "lattice_lengths_A": [3.888, 3.888, 3.888], "face": "(100)", "cells_in_the_ending": 1, "outer_planes_before_relaxing": "NbIr, Ir₂ at 1.9 Å", "on_the_relaxed_bare_face": "each element's outermost atom lies at a depth of 0.0 Å for Nb and 0.0 Å for Ir", "note": "The lattice lengths are the unstrained crystal's, and the bare levels the strained film's.", "bare_work_function_eV": 4.97}, "fit": "2 cells of NbIr₃(100) on 1 of SrNbO₃(010), with [01-1] along [100], in 32.3 Å² and 54 atoms; the film is strained by +3.4% and +3.2% in the plane and −2.1% along its normal", "values": {"work_of_separation_J_per_m2": 4.05, "shortest_distance_across_A": 2.04, "contact_potential_eV": 3.02}, "standard_errors": {}, "definitions": {"work_of_separation_J_per_m2": "The energy to part the interface into two relaxed slabs, with the film still strained.", "shortest_distance_across_A": "The shortest distance between an atom of the substrate and one of the film.", "contact_potential_eV": "The film's work function less the substrate's, on the bare faces that join."}, "search": ["the learned potential PET-MAD, with D3's dispersion, relaxed 32 placings of 4 pairs of endings, and has a work of separation of 4.09 J/m² for this one", "SrNbO₃ ends, before relaxing and in one cell of its face, in Nb₂O₄, Sr₂O₂ at 2.1 Å", "NbIr₃ ends, before relaxing and in one cell of its face, in NbIr, Ir₂ at 1.9 Å"], "other_endings": ["in the same DFT with NbIr₃ ending in Ir₂, NbIr at 1.9 Å, which ranks 0.30 J/m² behind: contact potential +3.15 eV and work of separation 3.77 J/m², with a bare work function of 5.10 eV for NbIr₃ and Ir–O nearest across (its joined cell's furthest atom, of O, moved 0.50 Å)", "in the same DFT with SrNbO₃ ending in Sr₂O₂, Nb₂O₄ at 2.0 Å, which ranks 1.51 J/m² behind: contact potential +2.57 eV and work of separation 2.54 J/m², with a bare work function of 2.40 eV for SrNbO₃ and Nb–O nearest across (its joined cell's furthest atom, of Sr, moved 0.25 Å)"], "bonding": "shortest distance across 2.04 Å (Ir–O, the film's atom first); contacts within 1.17 times their covalent radii and 0.7 Å of both atoms' shortest: Ir–O 3.1 per nm² at 2.04 Å, Nb–O 6.2 per nm² at 2.18–2.21 Å, Ir–Nb 6.2 per nm² at 2.81–2.82 Å, Nb–Nb 6.2 per nm² at 2.91 Å", "structure": {"cell_A": [[5.676, 0.0, 0.0], [0.0, 5.684, 0.0], [0.0, 0.0, 34.56]], "symbols": "Sr Sr O O O O Nb Nb O O Sr Sr O O O O Nb Nb O O Sr Sr O O O O Nb Nb O O Ir Ir Nb Ir Ir Ir Nb Ir Ir Ir Nb Ir Ir Ir Nb Ir Ir Ir Nb Ir Ir Ir Nb Ir", "substrate_atoms": 30, "positions_from_the_learned_potential_A": [[5.52, 2.75, 6.68], [2.7, 0.09, 6.68], [2.92, 2.55, 6.52], [0.06, 0.28, 6.52], [4.1, 4.4, 8.36], [1.27, 4.12, 8.35], [5.66, 5.67, 8.51], [2.82, 2.85, 8.51], [1.55, 1.28, 8.7], [4.39, 1.56, 8.71], [0.08, 2.84, 10.58], [2.92, 0.01, 10.58], [2.81, 3.05, 10.52], [5.65, 5.47, 10.52], [4.35, 1.51, 12.39], [1.51, 1.34, 12.3], [2.85, 2.85, 12.57], [0.01, 5.68, 12.57], [1.34, 4.18, 12.62], [4.17, 4.36, 12.63], [0.1, 2.76, 14.67], [2.75, 0.08, 14.67], [2.72, 2.62, 14.49], [0.14, 0.22, 14.49], [4.27, 4.26, 15.78], [1.43, 4.26, 16.52], [5.57, 5.58, 16.65], [2.96, 2.95, 16.65], [1.43, 1.42, 16.57], [4.26, 1.42, 16.55], [2.84, 2.83, 28.04], [0.01, 2.84, 28.04], [1.42, 4.26, 26.35], [1.42, 1.41, 26.28], [2.84, 2.84, 24.33], [0.0, 2.84, 24.33], [1.42, 4.26, 22.51], [1.42, 1.41, 22.48], [2.82, 2.81, 20.56], [0.02, 2.82, 20.53], [1.42, 4.25, 18.71], [1.42, 1.42, 18.62], [0.0, 5.67, 28.04], [2.84, 5.68, 28.04], [4.26, 1.42, 26.35], [4.26, 4.25, 26.28], [0.0, 5.68, 24.33], [2.84, 5.68, 24.33], [4.26, 1.42, 22.51], [4.26, 4.26, 22.45], [0.03, 0.01, 20.56], [2.82, 0.01, 20.52], [4.26, 1.41, 18.72], [4.26, 4.26, 18.74]], "relaxed_positions_A": [[5.52, 2.75, 6.68], [2.7, 0.09, 6.68], [2.92, 2.55, 6.52], [0.06, 0.28, 6.52], [4.1, 4.4, 8.36], [1.27, 4.12, 8.35], [5.66, 5.67, 8.51], [2.82, 2.85, 8.51], [1.55, 1.28, 8.7], [4.39, 1.56, 8.71], [0.08, 2.84, 10.58], [2.92, 0.01, 10.58], [2.81, 3.05, 10.52], [5.65, 5.47, 10.52], [4.37, 1.53, 12.4], [1.53, 1.31, 12.32], [2.85, 2.85, 12.56], [0.01, 5.67, 12.56], [1.31, 4.15, 12.63], [4.15, 4.38, 12.66], [0.1, 2.76, 14.66], [2.74, 0.07, 14.66], [2.72, 2.61, 14.5], [0.14, 0.22, 14.5], [4.26, 4.26, 15.81], [1.42, 4.26, 16.55], [5.57, 5.57, 16.66], [2.96, 2.94, 16.67], [1.42, 1.42, 16.58], [4.26, 1.41, 16.59], [2.84, 2.83, 28.04], [0.01, 2.84, 28.04], [1.43, 4.26, 26.36], [1.42, 1.41, 26.29], [2.84, 2.84, 24.34], [0.0, 2.84, 24.34], [1.42, 4.26, 22.53], [1.42, 1.42, 22.48], [2.81, 2.8, 20.55], [0.02, 2.83, 20.53], [1.42, 4.26, 18.76], [1.42, 1.42, 18.63], [0.0, 5.67, 28.04], [2.85, 5.68, 28.04], [4.26, 1.42, 26.36], [4.26, 4.25, 26.29], [0.0, 5.68, 24.34], [2.84, 5.68, 24.34], [4.26, 1.41, 22.53], [4.26, 4.26, 22.46], [0.04, 0.02, 20.55], [2.83, 0.0, 20.53], [4.26, 1.41, 18.77], [4.26, 4.26, 18.78]], "largest_force_eV_per_A": 0.024}, "run_times": ["structure search with the learned potential PET-MAD and D3 (54 atoms): 121 s on 16 vCPUs (AMD EPYC).", "r²SCAN+rVV10 relaxation of a slab in our DFT code, 4 runs (30 to 54 atoms): 52 to 906 s each on 16 vCPUs (AMD EPYC).", "r²SCAN+rVV10 single point of a slab in our DFT code, 4 runs (30 to 54 atoms): 43 to 479 s each on 16 vCPUs (AMD EPYC, Intel Xeon).", "r²SCAN+rVV10 relaxation of a slab in our DFT code, 3 runs (24 to 54 atoms): 33 to 147 s each on 16 vCPUs (AMD EPYC, Intel Xeon).", "r²SCAN+rVV10 single point of a slab in our DFT code, 3 runs (24 to 54 atoms): 15 to 97 s each on 16 vCPUs (AMD EPYC, Intel Xeon)."]}